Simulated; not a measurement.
{"formula": "AgAuZn5", "space_group": "Imma", "property": "optical response and colour of a metal", "method": {"name": "r²SCAN", "program": "dft", "known_error": "In our tests on 21 metals, its reflectance near 633 nm missed the measured one by 4 percentage points in the median, but by 19 to 28 in copper, TiN and AuAl₂, and in an earlier test by 38 in VN."}, "notes": ["The spectrum is that of independent particles, without local fields or spin–orbit coupling. The free electrons' damping isn't calculated, but taken as 0.1 eV. The transitions between bands are smeared by 0.1 eV, and their lifetimes, which would smooth peaks and dips, are left out.", "A reflectance is a flat surface's at normal incidence, and the colour is that of its mirror reflection in daylight. They and ε are means over polarisations. The film is free-standing and has that mean ε, and the sunlight is AM1.5G. The sphere is far smaller than the wavelength, and a value for a range is a mean over photon energy. The dip is the lowest clear local minimum from 390 to 750 nm, and its place is only rough.", "The lowest plasmon is taken as the first energy at which ε₁ rises through zero with an ε₂ under 2, or under 5 if that zero is sharp. The strongest peak of energy loss can lie far higher. Over 8 eV ε₁ often grazes zero, so the plasmon can be many eV wide, and another zero could have counted. Its energy hasn't been tested against measurement."], "values": {"unscreened_plasma_energy_of_free_electrons_eV": 6.42, "least_unscreened_plasma_energy_over_polarisations_eV": 5.6, "polarisation_of_plasmon_and_onset": "along b", "lowest_plasmon_eV": 10.72, "interband_onset_eV": null, "reflectance_percent": {"450 nm": 70, "550 nm": 66, "633 nm": 61, "650 nm": 61}, "permittivity_at_633_nm": {"ε1": -3.9, "ε2": 26}, "dip_in_reflectance": {"wavelength_nm": 630, "reflectance_percent": 61}, "interband_ε2": {"0.5 eV": 49, "0.75 eV": 36, "1 eV": 29, "1.25 eV": 24, "1.5 eV": 27, "2 eV": 27, "3 eV": 13, "5 eV": 3.6}, "plasmonic_quality_−ε1/ε2_at_633_nm": 0.15, "colour_CIELAB": {"L*": 85, "a*": -2, "b*": -4, "C*": 4}, "sunlight_absorbed_by_an_opaque_piece_percent": 30, "daylight_through_a_10_nm_film_percent": 15, "width_of_hyperbolic_range_eV": 0.0, "absorption_of_a_small_sphere_in_water_um2_per_um3": {"400 to 700 nm": 12, "700 to 1350 nm": 4.3}, "mean_interband_ε2_from_800_to_2500_nm": 31}, "structure": {"cell": {"a": 8.073, "b": 8.215, "c": 6.743}, "sites": [["Ag", "4e", 0, 0.25, 0.3123], ["Au", "4a", 0, 0, 0], ["Zn", "4e", 0, 0.25, 0.7], ["Zn", "8g", 0.25, 0.0073, 0.25], ["Zn", "8i", 0.2183, 0.25, 0.987]], "relaxed_in": "r²SCAN", "starting_structure": "a calculated one from the Alexandria database"}, "ground_state": {"method": "r²SCAN", "program": "dft", "energy_above_hull_meV_per_atom": 37, "magnetic_order": "none"}, "notes_on_the_results": {"notes": ["The free electrons' plasma energy is 6.42 eV (6.7 along a, 6.9 along b and 5.6 along c). The plasmon is given for light polarised along b, where the crystal conducts best. With the transitions between bands, the lowest plasmon lies at 10.72 eV, where that polarisation's ε₁ rises through zero and ε₂, with the free electrons' part, is 1.6.", "For light polarised along b, the ε₂ of the transitions between bands is already over 1 at 0.3 eV, the lowest energy that is looked at, so no onset is given. A clear window, in which it stays under 1 just above the plasmon, is looked for only where the plasmon lies under 5 eV.", "At 633 nm, depending on the polarisation, it reflects 63% along a, 59% along b and 62% along c, a contrast of 4 points.", "The absorption of a small sphere of it in water has no strong, clear peak between 0.5 and 5 eV, but rises to 141 μm² per μm³ by 5 eV. The sphere's plasmon needs ε₁ near −3.5 and a small ε₂.", "From 1.37 eV to 1.95 eV, ε₁ is negative for one polarisation and positive for another. But to count as hyperbolic it has to be larger in size than ε₂ in both, and no such range is 0.05 eV wide. Within that stretch it comes nearest at 1.56 eV, where ε is −11 + 30i along a, −13 + 24i along b and 2.7 + 31i along c."]}, "run_times": {"this_property": ["r²SCAN single point with independent-particle optics (14 atoms, 256 k-points, 169 bands, k·p interpolation between the k-points): 4.2 min on 4 vCPUs (Intel Xeon)."]}}